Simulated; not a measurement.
{"formula": "NaAcOCl2", "space_group": "P4/nmm", "property": "spin–orbit splittings at the band edges", "method": {"name": "r²SCAN with spin–orbit coupling", "program": "dft", "known_error": "In our tests on 11 semiconductors with no atom heavier than tellurium, r²SCAN's split-off energies were typically 5% under the measured ones (in Carrier and Wei, arXiv:cond-mat/0403409), while its gaps are usually too narrow, and its spin splittings have had only one test against measurement (Sakano et al., arXiv:1205.3005)."}, "notes": ["The bands, and so the gap, were made self-consistent with spin–orbit coupling, with no atom moved.", "The crystal has an inversion, which with time reversal keeps every level twofold, so no band's spins are split.", "Coordinates of k are in the reciprocal axes of the conventional cell.", "The remaining notes are on the crystal's structure and ground state.", "The gap in r²SCAN is typically 20 to 30% too narrow, by our tests."], "values": {"r²SCAN_gap_without_the_coupling_eV": 4.96, "r²SCAN_gap_with_the_coupling_eV": 4.94, "valence_top_at": "near k = (0.29, 0.29, 0)", "conduction_bottom_at": "Γ", "valence_spin_splitting_meV": 0, "valence_spin_splitting_coefficient_α_eV_Å": 0, "conduction_spin_splitting_meV": 0, "conduction_spin_splitting_coefficient_α_eV_Å": 0}, "structure": {"origin_choice": 2, "cell": {"a": 4.17, "c": 13.102}, "sites": [["Na", "2c", 0.25, 0.25, 0.4047], ["Ac", "2c", 0.25, 0.25, 0.9002], ["O", "2a", 0.75, 0.25, 0], ["Cl", "2c", 0.25, 0.25, 0.2012], ["Cl", "2c", 0.25, 0.25, 0.6127]], "relaxed_in": "r²SCAN", "starting_structure": "a calculated one from the Alexandria database"}, "ground_state": {"method": "r²SCAN", "program": "dft", "energy_above_hull_meV_per_atom": 36, "magnetic_order": "none"}, "notes_on_the_results": {"notes": ["Without the coupling, neither edge is a threefold level that lies clear of the other bands, so no split-off energy is given."]}, "run_times": {"this_property": ["r²SCAN+SOC single point with band energies (10 atoms, 36 k-points, with a search for the band edges over many further k-points): 2.4 min on 16 vCPUs (Intel Xeon)."]}}